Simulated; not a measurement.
{"formula": "Ti3PtN", "space_group": "I4/mcm", "property": "electric field gradients and quadrupole couplings", "method": {"name": "r²SCAN", "program": "dft", "known_error": "In our tests on 74 crystals, 83 quadrupole couplings of various elements lay typically 10% from the measured ones, and within 25% four times in five, though small ones can be far off."}, "notes": ["The gradients are for atoms at rest. Vzz is the tensor's principal value of largest size. A coupling is the size of eQVzz/h, for the isotope's tabulated quadrupole moment Q (Stone, IAEA, INDC(NDS)-0833, 2021). A site's number counts its element's sites in the structure's order.", "Spin–orbit coupling is left out, which can move the gradients at and beside Pt. In our tests it moved some heavy elements' by next to nothing, and Bi's in Bi₂Se₃ by over half."], "caution": "Some of these results are doubtful; see the notes after them.", "values": {"sites": {"Ti1": {"Vzz_1e21_V_per_m2": -7.34, "asymmetry": 0.0, "isotope": "49Ti", "quadrupole_coupling_size_MHz": 43.9, "highest_NQR_line_MHz": 9.4}, "Ti2": {"Vzz_1e21_V_per_m2": -6.22, "asymmetry": 0.16, "isotope": "49Ti", "quadrupole_coupling_size_MHz": 37.2, "highest_NQR_line_MHz": 7.94}, "Pt": {"Vzz_1e21_V_per_m2": null}, "N": {"Vzz_1e21_V_per_m2": 0.09, "asymmetry": 0.0, "Vzz_axis": "along c (towards a neighbouring Ti)", "isotope": "14N", "quadrupole_coupling_size_MHz": 0.046, "highest_NQR_line_MHz": 0.034}}}, "structure": {"cell": {"a": 5.736, "c": 8.271}, "sites": [["Ti", "4a", 0, 0, 0.25], ["Ti", "8h", 0.2086, 0.7086, 0], ["Pt", "4b", 0, 0.5, 0.25], ["N", "4c", 0, 0, 0]], "relaxed_in": "r²SCAN", "starting_structure": "a calculated one from the Open Quantum Materials Database"}, "ground_state": {"method": "r²SCAN", "program": "dft", "energy_above_hull_meV_per_atom": 0, "magnetic_order": "none"}, "notes_on_the_results": {"notes": ["In 10²¹ V/m², Vzz comes out as −1.9 (asymmetry 0.00) at Pt. That isn't given as a value, since it's what is left of large parts that cancel, on which our codes have disagreed.", "By Löwdin's projections, N's p orbital along the axis of Vzz holds 1.44 electrons, and the two across it 1.43 each on average. These counts move charge from anions to cations, so they compare only between sites with like neighbours, and to about 0.03 electron. In our tests an imbalance of under 0.2 electron followed the gradient poorly.", "At Ti1 and Ti2, a coarser mesh of k-points may change the gradient by up to a quarter, or by 0.04 × 10²¹ V/m² where it is small."]}, "run_times": {"this_property": ["r²SCAN single point with electric field gradients (10 atoms, 14×14×14 k-mesh): 7 s on 16 vCPUs (AMD EPYC).", "r²SCAN single point with electric field gradients (10 atoms, 11×11×11 k-mesh): 38 s on 4 vCPUs (Intel Xeon).", "r²SCAN single point (10 atoms, 9×9×9 k-mesh): 32 s on 4 vCPUs (Intel Xeon).", "Together these used 6.5 vCPU-minutes."]}}